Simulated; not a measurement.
{"formula": "YPd2In", "space_group": "P6_3/mmc", "property": "Bader charges", "method": {"name": "r²SCAN, with Bader's analysis of the density", "program": "our DFT code", "known_error": "In our tests on over 100 crystals, our DFT code's and VASP's mean charges of an element differed by 0.01 e in the median, and by about 0.3 e at most, in perchlorates, where our DFT code's match a calculation with all the electrons."}, "notes": ["A Bader charge is not an oxidation state: in a salt it's usually smaller, and in an alloy it also counts how the atoms share the space.", "Our own script averages the atoms' charges, and gives any maximum of the density on a bond between two like atoms of a non-metal or metalloid to those atoms.", "Electrons between the atoms, as in an electride, count as an atom's unless the density has a maximum there."], "structure": {"cell": {"a": 4.575, "c": 8.913}, "sites": [["Y", "2c", "1/3", "2/3", 0.25], ["Pd", "4f", "1/3", "2/3", 0.5856], ["In", "2a", 0, 0, 0]], "relaxed_in": "r²SCAN", "starting_structure": "a calculated one from the Alexandria database"}, "values": {"mean_charges_e": {"Y": 1.77, "Pd": -1.02, "In": 0.28}, "mean_basin_volumes_Å3": {"Y": 15.4, "Pd": 22.3, "In": 20.6}}, "ground_state": {"method": "r²SCAN", "program": "our DFT code", "energy_above_hull_meV_per_atom": 0, "magnetic_order": "none"}, "run_times": {"this_property": ["Our DFT code, r²SCAN single point with Bader charges (8 atoms, 726 k-points): 10 s on 4 vCPUs (AMD EPYC)."]}}